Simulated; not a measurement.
{"step": "Mo(C6H6)(CO)* → Mo(CO)* + C6H6*", "abbreviations": {"C6H6": "benzene, C6H6"}, "face": "Mo(110)", "about": "Part of a network of reactions for the thermal atomic layer deposition of Mo on itself. The slab was cut from the crystal at rev-vdW-DF2's lattice (a = 3.149 Å), and is 6.7 Å thick, with its lowest 50% of atoms held. In rev-vdW-DF2's tests of this slab with Cl, CO and an adatom, a finer k-mesh than the energies' moved an energy of adsorption by up to 0.03 eV (1.5%), a wider cell (where the site was the same) by 0.02 eV (0.8%), and more held layers by 0.02 eV (0.9%), where the percentages are of those energies' mean size. ", "method": "Plane-wave PAW DFT in our DFT code. rev-vdW-DF2 made the structures and vibrations, from starts that learned potentials proposed, and r²SCAN+rVV10, optB88-vdW and RPBE are single points on those structures. optB88-vdW is close kin to rev-vdW-DF2, so their agreement shows little, and RPBE has no dispersion, so it binds large fragments too weakly. A star marks what is adsorbed. Each fragment is alone in its cell on a clean face, where a film that grows is crowded and rough. Energies are electronic, with no zero-point energy unless they say so. The slab is Mo64, with its lowest 32 atoms held, in a cell of 1.12 nm² by 22.5 Å, with a dipole correction. Its k-mesh is 2×2 shifted for structures and 3×3 for energies, which are extrapolated from a Gaussian smearing of 0.2 eV. Each energy had a search for lower electronic states. rev-vdW-DF2's also tested for a magnet, and the other methods have spin only where it found one. Wavenumbers are with the slab held still, so by the reduced mass the stretch of a bond to one of its atoms is too low, by up to about half where that atom is much the lighter. Reactants and products are each at their lowest found, and apart, from runs that aren't among those timed here. Atoms count as bonded within 1.22 times the sum of their covalent radii plus 0.1 Å, and hollows of different stacking aren't told apart.", "search": "The learned potential PET-MAD began 32 scans, and refined the lowest, which it also tried at 24 other places. Another learned potential climbed from 32 copies of the lowest tops. DFT tried 2 of the lowest paths, and a lower one may exist. Moves between sites and conformers are taken to be faster than the step. One calculator jumped between all these structures, which is the likely cause of any warning on its trajectory's energy.", "known_errors": ["Against 15 barriers of small molecules on Ru, Rh, Ir and NiAl, derived from measurements (three are those of functionals that match molecular beams, one of them RPBE), the mean absolute error was 0.41 eV (46% of the mean size) in rev-vdW-DF2, 0.50 (55%) in r²SCAN+rVV10, 0.35 (39%) in optB88-vdW and 0.16 (18%) in RPBE. On average rev-vdW-DF2 put the 7 from the gas 0.56 eV (77%) too low, the 5 splittings on the surface 0.29 eV (31%) too low and the 3 recombinations 0.28 eV (22%) too high. In rev-vdW-DF2, 29 differences between them of over 0.2 eV (0.87 on average) were 58% off, and 86% had the right sign. So rev-vdW-DF2 missed our pass mark (0.2 eV and 25%, with differences under 50% off and 85% right in sign). RPBE met it. Trends between faces are barely tested. No measured case had a halogen, a precursor or a large ligand, or was on Mo or a silicide.", "In all 26 whole reactions that were checked against tabulated enthalpies (of metal halides, carbonyls and RuO₄), all four methods put the way from the gaseous precursor to the film too far uphill, by a mean 1.6 to 1.9 eV a molecule (47% to 57% of the mean size). Their spread doesn't show this error, and how it's shared among the steps is unknown.", "A random 162 steps were searched again on PET-MAD alone, about three times as hard and from another seed. In rev-vdW-DF2 its top was over 0.1 eV lower (about 14% of a typical barrier) in 24, and that much higher in 11. Only 10 of the lower ones were converged saddles that lead to the products, and those were at most 0.5 eV lower.", "As a test of the program alone, VASP made r²SCAN+rVV10 single points on the same structures for 1099 steps of smaller fragments without spin. Its barriers differed from our DFT code's by a mean 0.004 eV (0.6% of their mean size), and by at most 0.03."], "outcome": "The top is a saddle that was converged on DFT's forces, with a negative curvature along its mode. DFT relaxations from its two sides gave the structures before and after it. Those could stop at 0.05 eV/Å, so either may be a shelf and no true minimum.", "top_above_the_reactants_eV": {"rev-vdW-DF2": 0.75, "r²SCAN+rVV10": 0.86, "optB88-vdW": 0.68, "RPBE": 0.66, "range": "0.20 eV, 27% of their mean size (0.18 eV without RPBE)"}, "reaction_energy_eV": {"rev-vdW-DF2": 0.44, "r²SCAN+rVV10": 0.5, "optB88-vdW": 0.37, "RPBE": 0.24, "range": "0.26 eV, 67% of their mean size (0.13 eV without RPBE)", "signs": "agree"}, "rates": {"about": "By transition-state theory, at kT/h over the highest in free energy of the top and the two sides, with no tunnelling, diffusion or count of equivalent paths. Where two fragments meet, a constant is per site, and is to be multiplied by both coverages. The adsorbate's atoms vibrate harmonically on a rigid slab, with imaginary modes and those under 50 cm⁻¹ raised to that, which understates the entropy of what is loosely bound.", "°C": [200, 300, 400], "forward": {"rev-vdW-DF2_zero_point_change_to_the_top_eV": -0.01, "rev-vdW-DF2_prefactor_over_the_top_at_300_°C_per_s": "1.2e+13", "log10_rate_constant_per_s": {"rev-vdW-DF2": [5.1, 6.5, 7.5], "r²SCAN+rVV10": [4.0, 5.6, 6.8], "optB88-vdW": [5.9, 7.2, 8.1], "RPBE": [6.0, 7.3, 8.2], "range": [2.0, 1.7, 1.4], "range_without_RPBE": [1.9, 1.6, 1.3]}}, "backward": {"rev-vdW-DF2_zero_point_change_to_the_top_eV": -0.03, "rev-vdW-DF2_prefactor_over_the_top_at_300_°C_per_s": "3.3e+12", "log10_rate_constant_per_s": {"rev-vdW-DF2": [9.4, 10.0, 10.4], "r²SCAN+rVV10": [9.0, 9.6, 10.1], "optB88-vdW": [9.5, 10.0, 10.4], "RPBE": [8.3, 9.0, 9.6], "range": [1.2, 1.0, 0.8], "range_without_RPBE": [0.5, 0.4, 0.3]}}}, "in_rev-vdW-DF2": {"apart": {"Mo(C6H6)(CO)*": "Mo to 4 Mo; C to 1 Mo (×3); C to 2 Mo (×3); C to 3 Mo; O to 1 Mo", "Mo(CO)*": "Mo to 4 Mo; C to 3 Mo; O to 1 Mo", "C6H6*": "C to 2 Mo (×2); C to 1 Mo (×3); C to 3 Mo"}, "along_the_path": {"before": {"eV_against_the_top_on_the_structures_mesh": -0.74, "parting_Mo1–C10_Å": 2.43, "bonded": "Mo to 4 Mo; C to 1 Mo (×3); C to 2 Mo (×3); C to 3 Mo; O to 1 Mo"}, "top": {"eV_against_the_top_on_the_structures_mesh": 0.0, "parting_Mo1–C10_Å": 3.31, "bonded": "Mo to 4 Mo; C to 1 Mo (×4); C to 2 Mo (×2); C to 3 Mo; O to 1 Mo"}, "after": {"eV_against_the_top_on_the_structures_mesh": -0.13, "parting_Mo1–C10_Å": 3.77, "bonded": "Mo to 4 Mo; C to 2 Mo (×3); C to 1 Mo (×3); C to 3 Mo; O to 1 Mo"}}, "at_the_top": {"bonds_to_the_slab_Å": {"Mo1–Mo(s)": [2.41, 2.46, 2.9, 2.95], "C2–Mo(s)": [2.42], "C4–Mo(s)": [2.21], "C6–Mo(s)": [2.39, 2.52], "C8–Mo(s)": [2.38, 2.61], "C10–Mo(s)": [2.37], "C12–Mo(s)": [2.31], "C14–Mo(s)": [2.12, 2.27, 2.34], "O15–Mo(s)": [2.12]}, "own_bonds_Å": {"C2–C4": 1.46, "C4–C6": 1.46, "C6–C8": 1.48, "C8–C10": 1.45, "C2–C12": 1.44, "C10–C12": 1.45, "Mo1–C14": 2.09, "C14–O15": 1.31}, "bader_charge_e": -1.95, "bader_charges_e": {"Mo1": 0.23, "C2": -0.18, "C4": -0.2, "C6": -0.23, "C8": -0.21, "C10": -0.18, "C12": -0.17, "C14": -0.12, "O15": -1.08}, "work_function_eV": {"clean": 4.84, "with_it": 4.04}, "d_band_centre_of_the_bonded_atoms_when_clean_eV": -0.21, "largest_move_of_a_slab_atom_Å": 0.21, "wavenumbers_cm-1": "100i 85 98 127 147 158 203 247 260 286 293 356 377 399 416 444 511 515 531 673 694 733 786 829 831 866 905 912 979 1058 1076 1108 1174 1258 1271 1316 1342 1353 1362 2858 2957 3033 3043 3048 3069", "structure_Å": "Mo1 0.00 0.00 1.93; C2 3.62 -4.43 2.20; H3 3.58 -5.48 2.51; C4 4.91 -3.75 2.30; H5 5.70 -4.23 2.89; C6 4.94 -2.30 2.15; H7 5.80 -1.80 2.60; C8 3.68 -1.52 2.18; H9 3.75 -0.55 2.67; C10 2.42 -2.23 2.31; H11 1.63 -1.76 2.92; C12 2.39 -3.68 2.29; H13 1.50 -4.19 2.67; C14 -2.06 -0.13 1.56; O15 -3.10 -0.66 2.15; Mo(s) -0.73 -1.31 0.04; Mo(s) -1.76 1.37 0.07; Mo(s) 2.02 -1.25 0.18; Mo(s) 0.99 1.30 0.09; Mo(s) 2.74 -3.88 0.01; Mo(s) 5.56 -3.76 0.19; Mo(s) 4.64 -1.29 0.01; Mo(s) -3.44 -1.21 0.13"}}, "doubts": ["Some of these results are doubtful; see the notes after them."], "notes_on_the_results": {"doubts": ["Mo(C6H6)(CO)* has a ring that lies on the slab, and holds its Mo by only one carbon, so it's well on the way to splitting."]}, "run_times": ["a search for a fragment's poses with the learned potential PET-MAD (79 atoms): 627 s on 16 vCPUs (AMD EPYC).", "a search for a step's saddles with the learned potential PET-MAD (79 atoms): 1,792 s on 16 vCPUs (AMD EPYC).", "rev-vdW-DF2 search for a saddle and its ends in our DFT code, with the learned potential PET-MAD choosing the steps (79 atoms): 1,065 s on 16 vCPUs (AMD EPYC).", "rev-vdW-DF2 relaxation of a slab in our DFT code (64 atoms): 29 s on 16 vCPUs (AMD EPYC).", "rev-vdW-DF2 single point on a slab in our DFT code, with a search for lower electronic states, 3 runs (64 to 79 atoms): 19 to 371 s each on 16 vCPUs (AMD EPYC).", "r²SCAN+rVV10 single point on a slab in our DFT code, with a search for lower electronic states, 2 runs (64 to 79 atoms): 123 to 199 s each on 16 vCPUs (AMD EPYC).", "optB88-vdW single point on a slab in our DFT code, with a search for lower electronic states, 2 runs (64 to 79 atoms): 37 to 60 s each on 16 vCPUs (AMD EPYC).", "RPBE single point on a slab in our DFT code, with a search for lower electronic states, 2 runs (64 to 79 atoms): 32 to 57 s each on 16 vCPUs (AMD EPYC).", "searches for saddles and their ends with a learned potential, and not DFT (79 atoms): 18 s on one shared H100.", "rev-vdW-DF2 force constants of an adsorbate by finite differences in our DFT code, 3 runs (79 atoms): 668 to 788 s each on 16 vCPUs (AMD EPYC)."]}